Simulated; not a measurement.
{"formula": "Zr3In3Al2", "space_group": "P-62m", "property": "orbital make-up of the electronic states", "method": {"name": "r²SCAN, with Löwdin's projections of the states", "program": "our DFT code", "known_error": "In our tests on 61 crystals, our DFT code and VASP agreed within 0.05 eV on a centre and 1 point on a share nine times in ten, but another choice of orbitals often changes a share by 10 to 60% of itself, and typically moves a centre by 0.1 eV, or by 0.3 for an early metal's d and 0.7 for a metal's p."}, "notes": ["Our DFT code projects the states on free atoms' orbitals, made orthogonal by Löwdin's method, and our own script averages over energy, so counts and shares are approximate.", "A shell's centre is the mean energy of the middle 80% of its filled states, over all its element's atoms, and its marks are the means around their 10% and 90% points. Its count includes its share of the bonds, so a formally empty shell has one too.", "Energies are from the Fermi level, and states are counted down to −17 eV. A shell may have gaps between its marks, so its centre is a mean and needn't be a level. Weight in a distant band can pull a mark far out, and the centre too.", "Densities of states are of both spins, and are converged to about 5%, except beside narrow peaks and in dips. Those at the Fermi level are averaged over about 0.1 eV, so beside a steep edge they take in its tail.", "The rest of the states lies in shells that aren't named, such as most elements' outer s, or in no orbital, as between the atoms. Most metals' empty p shells aren't projected on, so their neighbours' counts and shares take in part of that weight.", "These states are calculated without spin–orbit coupling, which would split In 5p."], "values": {"filled_shells": {"Zr 4d": {"electrons_per_atom": 3.2, "centre_eV": -2.09, "lower_mark_eV": -5.5, "upper_mark_eV": -0.6}, "In 5s": {"electrons_per_atom": 1.0, "centre_eV": -6.26, "lower_mark_eV": -8.6, "upper_mark_eV": -2.6}, "In 5p": {"electrons_per_atom": 2.1, "centre_eV": -3.22, "lower_mark_eV": -7.0, "upper_mark_eV": -1.1}, "Al 3p": {"electrons_per_atom": 2.2, "centre_eV": -3.06, "lower_mark_eV": -6.9, "upper_mark_eV": -0.9}}, "states_at_the_fermi_level_per_eV_per_atom": 0.46, "mean_states_per_eV_per_atom_in_ranges_from_the_fermi_level": {"−1.5 to 0 eV": 0.53, "−0.3 to 0 eV": 0.22, "0 to 0.3 eV": 0.98, "0 to 1.5 eV": 0.73}, "shares_at_the_fermi_level_percent": {"Zr 4d": 77, "In 5p": 9, "Al 3p": 7, "In 5s": 1, "the rest": 6}, "states_at_the_fermi_level_per_eV_per_atom_of_its_element": {"Zr 4d": 0.95, "In 5s": 0.013, "In 5p": 0.11, "Al 3p": 0.14}}, "structure": {"cell": {"a": 7.618, "c": 3.337}, "sites": [["Zr", "3f", 0.3999, 0, 0], ["In", "3g", 0.7588, 0, 0.5], ["Al", "2d", "1/3", "2/3", 0.5]], "relaxed_in": "r²SCAN", "starting_structure": "a calculated one from the Alexandria database"}, "ground_state": {"method": "r²SCAN", "program": "our DFT code", "energy_above_hull_meV_per_atom": 94, "magnetic_order": "none"}, "notes_on_the_results": {"notes": ["Within 1.5 eV of the Fermi level the density of states, per eV and atom and averaged over about 0.1 eV, is highest (1.08) at −0.75 eV. It stays above half of that from −0.97 to −0.58 eV. Within 1.5 eV of the Fermi level it is lowest (0.19) at −0.20 eV."]}, "run_times": {"this_property": ["Our DFT code, r²SCAN single point with density of states (8 atoms, 396 k-points, 2,000-point k-mesh for the density of states): 1.9 min on 4 vCPUs (Intel Xeon)."]}}